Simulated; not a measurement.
{"formula": "Ag3PO4", "space_group": "P-43n", "property": "relaxed structure and ground state", "method": {"name": "MS2", "program": "VASP 6.6.1", "in_general": "The crystal is relaxed with density functional theory in VASP, a plane-wave PAW code, using MS2, a meta-GGA functional, with spin. DFT starts from a learned potential's guess (PET-MAD or PET-OMat) where that lies near the starting structure, and from the starting structure too where the guess goes far. A few collinear magnetic orders are tried wherever a moment survives, and the relaxation keeps the starting symmetry unless such an order lowers it. All this is at 0 K, for perfectly ordered crystals, without zero-point energy, spin–orbit coupling, a Hubbard U or long-range dispersion forces. VASP gives the energies, forces and stresses, and our own optimiser moves the atoms and the cell, with the stress corrected for the finite cutoff. In our tests, runs on one structure settled in states up to 0.17 eV per atom apart, and volumes were up to 8% too small."}, "values": {"volume_Å3_per_atom": 13.55, "density_g_per_cm3": 6.41, "formation_energy_eV_per_atom": -1.03, "band_gap_eV": 0.25, "least_direct_gap_eV": 0.38, "magnetic_order": "none"}, "structure": {"cell": {"a": 6.007}, "sites": [["Ag", "6c", 0.25, 0.5, 0], ["P", "2a", 0, 0, 0], ["O", "8e", 0.1491, 0.1491, 0.1491]], "relaxed_in": "MS2", "starting_structure": "a measured one from the Crystallography Open Database", "before_relaxation": {"space_group": "P-43n", "cell": {"a": 6.026}, "sites": [["Ag", "6c", 0.25, 0.5, 0], ["P", "2a", 0, 0, 0], ["O", "8e", 0.1486, 0.1486, 0.1486]]}}, "measured": ["Measured at an unlisted temperature: a = 6.026 Å (Masse et al., Zeitschrift für Kristallographie 144, 76, 1976; COD 1007043). The relaxed volume is 0.9% smaller. In the measured cell, the relaxed fractional coordinates put every atom within 0.01 Å of its measured place."], "notes_on_the_results": {"notes": ["Relaxed Ag₃PO₄: space group P-43n, 16 atoms in the primitive cell, 13.55 Å³ per atom, 6.41 g/cm³", "Neighbours: Ag has 4 O at 2.37 Å and 2 Ag at 3.00 Å [AgO₄, with angles of 94 and 150°]. P has 4 O at 1.55 Å. O has 1 P at 1.55 Å and 3 Ag at 2.37 Å.", "Formation energy: −1.030 eV per atom, from fcc Ag (space group Fm-3m), black P (space group Cmce; measured enthalpies usually start from red P or else from white P, which lies higher) and O₂ molecules.", "Magnetism: no moments. No lower state came from starting with parallel or opposed spins.", "Band gap (MS2): 0.25 eV, indirect, from M to Γ. The least direct gap is 0.38 eV, at Γ."]}, "run_times": {"this_calculation": ["VASP, MS2 single point, 5 runs (16 atoms): from 82 s (54 k-points, light settings) to 5.2 min (54 k-points, spin-polarised, light settings) on 4 vCPUs (AMD EPYC), summing to 17 min.", "The learned potential PET-OMat, finite-difference Hessian to precondition DFT's relaxation (16 atoms): 10 s on 4 vCPUs (AMD EPYC).", "VASP, MS2 relaxation (16 atoms, 54 k-points, 3 steps): 5.6 min on 4 vCPUs (Intel Xeon).", "VASP, MS2 single point with band energies (16 atoms, 5×5×5 k-mesh, bands at 42 k-points): 9.9 min on 4 vCPUs (AMD EPYC).", "Together these used 2.2 vCPU-hours."]}}